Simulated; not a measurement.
{"formula": "Na2Cr2O7", "space_group": "P-1", "property": "relaxed structure and formation energy", "method": {"name": "r²SCAN", "program": "dft", "known_error": "On oxides and halides in our tests, it missed measured formation enthalpies by 0.07 eV per atom and volumes by 1% on average. Its competing phases and elements may have used any of our builds. Put on one zero, their energies agreed within 0.13 meV per atom in nine of ten, but about one magnetic run in fifty ended in another state."}, "notes": ["The hull is built from a list of measured and predicted phases of these elements, in the same method. Most of those were relaxed by a learned potential and then loosely by DFT, which in a few left the potential's cell as it was.", "In our tests the cohesive energies of 22 transition metals missed by 0.4 eV per atom on average, and a compound carries its elements' errors in proportion.", "A label such as Na1 counts that element's sites, in the structure's order.", "The formation energy is relative to bcc Na, antiferromagnetic bcc Cr and O₂ molecules.", "The relaxed crystal is itself among the listed phases, one from the Materials Project.", "In a chromate or an alkali metal's vanadate, the gap in r²SCAN can be too wide, as four were by 15 to 23% in our tests."], "structure": {"cell": {"a": 7.698, "b": 9.252, "c": 9.936, "alpha": 75.97, "beta": 70.97, "gamma": 70.38}, "sites": [["Na", "2i", 0.0254, 0.0982, 0.2382], ["Na", "2i", 0.033, 0.2663, 0.8547], ["Na", "2i", 0.4682, 0.7897, 0.3194], ["Na", "2i", 0.473, 0.3921, 0.2788], ["Cr", "2i", 0.1719, 0.5899, 0.5813], ["Cr", "2i", 0.2059, 0.1565, 0.4915], ["Cr", "2i", 0.2979, 0.3735, 0.0343], ["Cr", "2i", 0.3207, 0.9091, 0.9478], ["O", "2i", 0.0723, 0.3337, 0.4125], ["O", "2i", 0.0929, 0.1206, 0.6578], ["O", "2i", 0.1164, 0.311, 0.0603], ["O", "2i", 0.1442, 0.8637, 0.9327], ["O", "2i", 0.2062, 0.4154, 0.664], ["O", "2i", 0.2265, 0.0223, 0.4049], ["O", "2i", 0.2296, 0.6956, 0.6575], ["O", "2i", 0.2392, 0.5248, 0.1095], ["O", "2i", 0.2933, 0.914, 0.114], ["O", "2i", 0.3012, 0.5926, 0.4164], ["O", "2i", 0.3304, 0.0753, 0.8537], ["O", "2i", 0.3988, 0.4066, 0.8658], ["O", "2i", 0.4102, 0.1793, 0.4748], ["O", "2i", 0.4664, 0.2324, 0.1197]], "relaxed_in": "r²SCAN", "before_relaxation": {"source": "a calculated one from the Materials Project", "space_group": "P-1", "cell": {"a": 7.655, "b": 9.234, "c": 9.883, "alpha": 76.03, "beta": 70.88, "gamma": 70.47}, "sites": [["Na", "2i", 0.0248, 0.0989, 0.2383], ["Na", "2i", 0.0307, 0.2667, 0.8546], ["Na", "2i", 0.4687, 0.7874, 0.3211], ["Na", "2i", 0.4696, 0.3934, 0.278], ["Cr", "2i", 0.1704, 0.59, 0.5825], ["Cr", "2i", 0.2074, 0.1549, 0.4905], ["Cr", "2i", 0.2975, 0.3731, 0.0333], ["Cr", "2i", 0.3219, 0.9113, 0.9464], ["O", "2i", 0.0761, 0.3321, 0.4081], ["O", "2i", 0.0904, 0.1219, 0.6585], ["O", "2i", 0.1107, 0.314, 0.0599], ["O", "2i", 0.144, 0.8638, 0.9321], ["O", "2i", 0.2049, 0.4136, 0.6645], ["O", "2i", 0.2271, 0.0183, 0.405], ["O", "2i", 0.2329, 0.6946, 0.6587], ["O", "2i", 0.2427, 0.5262, 0.1076], ["O", "2i", 0.2937, 0.9175, 0.1142], ["O", "2i", 0.2981, 0.5934, 0.4148], ["O", "2i", 0.3302, 0.0786, 0.8508], ["O", "2i", 0.4019, 0.4038, 0.8629], ["O", "2i", 0.4143, 0.1774, 0.4737], ["O", "2i", 0.4628, 0.23, 0.1211]]}}, "values": {"formation_energy_eV_per_atom": -1.956, "energy_above_hull_meV_per_atom": 0, "cohesive_energy_eV_per_atom": 4.59, "band_gap_eV": 2.83, "gap_is_direct": false, "least_direct_gap_eV": 2.88, "density_g_per_cm3": 2.79, "volume_Å3_per_atom": 14.16, "magnetic_order": "none", "dimensions_of_bonding": 3, "is_polar": false, "nearest_neighbours_Å": {"Cr–O": 1.6, "Na–O": 2.32}, "neighbours": {"Na1 and Na2": "6 O at 2.32 to 2.49 Å [NaO₆ octahedron, angles 74 to 118°]", "Na3": "7 O at 2.33 to 2.63 Å [distorted NaO₇ pentagonal bipyramid]", "Na4": "7 O (6 at 2.34 to 2.66 and 1 at 3.11 Å) [1 more O at 3.52 Å]", "Cr1, Cr2, Cr3 and Cr4": "4 O at 1.60 to 1.77 Å [CrO₄ tetrahedron, uneven bonds, angles 105 to 112°]", "O1": "2 Cr at 1.76 and 1.77 Å (133° apart) and 1 Na at 3.11 Å", "O2, O3, O4, O5, O6, O7, O9, O10, O11, O12 and O13": "1 Cr at 1.60 to 1.62 Å and 2 Na at 2.33 to 2.63 Å", "O8": "1 Cr at 1.61 Å and 2 Na at 2.32 and 2.66 Å", "O14": "2 Cr at 1.77 Å (132° apart) and 1 Na at 2.43 Å"}, "shortest_distances_of_other_pairs_Å": {"Na–Cr": 3.2, "Cr–Cr": 3.23, "Na–Na": 3.57}, "lowest_mixture_of_other_formulas": [{"formula": "Na9Cr7O24", "space_group": "R-3c", "share_of_atoms": 0.727, "formation_energy_eV_per_atom": -2.055, "structure_is_by_analogy": true}, {"formula": "NaCr3O8", "space_group": "C2/m", "share_of_atoms": 0.218, "formation_energy_eV_per_atom": -2.023, "structure_is_from": "the Materials Project"}, {"formula": "O2", "space_group": "C2/m", "share_of_atoms": 0.054, "formation_energy_eV_per_atom": -0.028, "structure_is_from": "the Materials Project"}], "energy_above_that_mixture_meV_per_atom": -18}, "notes_on_the_results": {"notes": ["DFT reaches this structure both by itself and after a learned potential has taken the relaxation's first steps. No distortion of lower symmetry was looked for, except any that an order of spins or orbitals brings, so the crystal may be unstable against one.", "Through their 6 O, Na1 and Na2 each share edges with 2 Na, and corners with 2 Na (Na–O–Na 107 to 128°) and 6 Cr. Through its 7 O, Na3 shares edges with 3 Na, and corners with 1 Na and 7 Cr. Through its 7 O, Na4 shares edges with 1 Na and 2 Cr, and corners with 3 Na and 5 Cr. Through their 4 O, Cr1 and Cr4 each share corners with 7 Na and 1 Cr (Cr–O–Cr 132 to 133°). Through their 4 O, Cr2 and Cr3 each share an edge with 1 Na, and corners with 5 Na and 1 Cr (Cr–O–Cr 132 to 133°).", "Another structure of this formula, one built by analogy in space group C2/m, is level with the crystal, and its volume is about 3% larger.", "No moments survive from a start with parallel spins.", "The band gap is indirect, from the zone-boundary point k = (0.5, 0, 0.5) to the zone-boundary point k = (0, 0, 0.5). The least direct gap lies at the zone-boundary point k = (0.5, 0, 0.5). Here k is in the reciprocal axes of the conventional cell."]}, "run_times": {"relaxation_and_ground_state": ["The learned potential PET-OMat, first guess at the structure, which DFT may not use (44 atoms): 15 s on 4 vCPUs (AMD EPYC).", "r²SCAN single point, 3 runs (44 atoms): from 14 s (18 k-points, spin-polarised) to 26 s (80 k-points) on 16 vCPUs (AMD EPYC), summing to 58 s.", "r²SCAN relaxation, 2 runs (44 atoms): 15 s (12 k-points, 5 steps) and 21 s (18 k-points, 6 steps) on 16 vCPUs (AMD EPYC).", "r²SCAN single point with band energies, 3 runs (44 atoms, 18 k-points): from 19 s (bands at 44 k-points) to 40 s (bands at 93 k-points) on 16 vCPUs (AMD EPYC), summing to 78 s.", "Together these used 47 vCPU-minutes."]}}